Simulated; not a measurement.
{"material": "Al₀.₂₅Ga₀.₇₅N/Al₀.₁₂₅Ga₀.₈₇₅N on AlN(0001)", "family": "junctions of wurtzite nitrides and oxides", "design": {"substrate": "AlN", "face": "0001", "first": "Al0.25Ga0.75N", "second": "Al0.125Ga0.875N"}, "junction": "Al₀.₂₅Ga₀.₇₅N/Al₀.₁₂₅Ga₀.₈₇₅N on AlN(0001)", "substrate": "AlN", "face": "0001", "method": "VASP. Each layer is strained to the substrate's lattice and relaxed in r²SCAN+rVV10. Its band edges are HSE06's, plus the shift that spin–orbit coupling gives the valence edge in r²SCAN. A superlattice of the two, relaxed in r²SCAN, lines them up. An alloy's conduction edge is the centre of its lowest unfolded valley.", "check_against_measurements": {"summary": "Against ten measured wurtzite junctions, all with GaN or ZnO as one side, changes in the barrier for holes were worse than predicting none. That comes from ScAlN on GaN, which missed a second-hand value (Jin et al., 2020, as quoted by Lonergan et al., 2026) by 0.79 eV. Our DFT code gives the same barrier within 0.01, and the cause is unchecked. Scandium was left out of these rules after that was seen. The other nine missed by 0.07 on average, where their measured barriers average only 0.11 and none is over 0.25, so they miss the bar too. Of four barriers for electrons, two came out at about half the measured value, and one at over twice it. Larger barriers are unchecked, and the gaps weren't scored.", "properties": {"barrier for electrons": {"bar": "missed, with only four measured junctions against the six needed, which were 0.18 eV off on barriers that average 0.33", "least_change_taken_as_resolved": "0.35 eV"}, "barrier for holes": {"bar": "missed, with an error in a change of 0.25 eV, or 0.09 without one junction with scandium, where predicting no change has 0.17 and the bar is half of that", "least_change_taken_as_resolved": "0.35 eV"}}, "failed": {"barrier for holes, counting one junction with scandium, which was then left out of the family": "an error in a change of 0.25 eV, against a bar of 0.09 and 0.17 for predicting no change"}}, "limits": "The atoms are at rest and the interfaces abrupt. Each layer is taken as coherent and uniform, whether or not it could be grown so. This method's gaps are mostly too small, by up to about 0.3 eV in cubic III–V compounds, 0.5 in cubic II–VI ones and 0.9 in ZnO, so it can close a narrow gap that is really open. On this polar face the layers' polarisation gives them fields. The barriers are the steps at the interfaces, without those. An alloy's small cell can split its top valence bands without any strain, which lifts its valence edge. The small cell also mixes the valleys, so the conduction edge can lie 0.3 eV above the cell's lowest level, and is then uncertain by about 0.1. The line-up is the mean over two cuts of the alloy's cell, of which the first is shown.", "definition": "A barrier is the step in energy that a carrier meets in passing from the first layer into the second, as the mean of the superlattice's two interfaces. For electrons it is the second layer's conduction edge less the first's, and for holes the first layer's valence edge less the second's.", "barriers_eV": {"HSE06": {"electrons": -0.153, "holes": -0.119}, "HSE06 with spin–orbit coupling": {"electrons": -0.153, "holes": -0.118}}, "alignment_as_calculated": "of type I, with both carriers in the second layer, though its smaller barrier is near enough to zero for the method's error to change the type", "fields_along_0001_in_the_superlattices_layers_MV_per_cm": [0.4, -0.7], "first_layer": {"material": "Al0.25Ga0.75N", "cell": "one special quasirandom structure of 32 atoms", "unstrained_a_by_Vegards_law_A": 3.162, "mean_strain_in_plane_percent": -1.9, "strain_along_growth_axis_percent": 1.06, "mean_tensile_stress_in_plane_GPa": -9.1, "mean_bond_lengths_A": {"Al–N": 1.876, "Ga–N": 1.927}, "band_gap_eV": {"HSE06": 3.856, "HSE06 with spin–orbit coupling": 3.856}, "HSE06_valleys_above_conduction_edge_eV": {"Γ": [0.0], "U": [1.67, 1.66, 1.65], "K": [2.16], "M": [2.83, 2.79, 2.8]}, "r2SCAN_splitting_of_top_two_valence_bands_by_strain_and_the_cells_low_symmetry_eV": 0.017, "structure_before_relaxing": {"cell_A": [[6.204, 0.0, 0.0], [-3.102, 5.373, 0.0], [0.0, 0.0, 10.375]], "symbols": ["Al", "N", "Ga", "N", "Ga", "N", "Ga", "N", "Ga", "N", "Al", "N", "Ga", "N", "Ga", "N", "Ga", "N", "Ga", "N", "Al", "N", "Ga", "N", "Ga", "N", "Ga", "N", "Al", "N", "Ga", "N"], "positions_A": [[-0.0, 1.791, 1.297], [-0.0, 1.791, 3.242], [1.551, 0.895, 3.89], [1.551, 0.895, 0.648], [-0.0, 1.791, 6.484], [-0.0, 1.791, 8.429], [1.551, 0.895, 9.078], [1.551, 0.895, 5.836], [-1.551, 4.477, 1.297], [-1.551, 4.477, 3.242], [-0.0, 3.582, 3.89], [-0.0, 3.582, 0.648], [-1.551, 4.477, 6.484], [-1.551, 4.477, 8.429], [-0.0, 3.582, 9.078], [-0.0, 3.582, 5.836], [3.102, 1.791, 1.297], [3.102, 1.791, 3.242], [4.653, 0.895, 3.89], [4.653, 0.895, 0.648], [3.102, 1.791, 6.484], [3.102, 1.791, 8.429], [4.653, 0.895, 9.078], [4.653, 0.895, 5.836], [1.551, 4.477, 1.297], [1.551, 4.477, 3.242], [3.102, 3.582, 3.89], [3.102, 3.582, 0.648], [1.551, 4.477, 6.484], [1.551, 4.477, 8.429], [3.102, 3.582, 9.078], [3.102, 3.582, 5.836]]}, "structure_after_relaxing": {"cell_A": [[6.204, 0.0, 0.0], [-3.102, 5.373, 0.0], [0.0, 0.0, 10.365]], "symbols": ["Al", "N", "Ga", "N", "Ga", "N", "Ga", "N", "Ga", "N", "Al", "N", "Ga", "N", "Ga", "N", "Ga", "N", "Ga", "N", "Al", "N", "Ga", "N", "Ga", "N", "Ga", "N", "Al", "N", "Ga", "N"], "positions_A": [[-0.002, 1.793, 1.306], [-0.004, 1.829, 3.203], [1.545, 0.9, 3.894], [1.516, 0.914, 0.665], [0.0, 1.798, 6.476], [0.0, 1.793, 8.41], [1.554, 0.9, 9.08], [1.584, 0.917, 5.835], [-1.55, 4.475, 1.313], [-1.522, 4.456, 3.264], [0.001, 3.575, 3.888], [0.002, 3.544, 0.659], [-1.541, 4.475, 6.475], [-1.545, 4.478, 8.415], [0.008, 3.583, 9.082], [0.035, 3.599, 5.776], [3.104, 1.791, 1.302], [3.104, 1.794, 3.235], [4.657, 0.898, 3.906], [4.688, 0.912, 0.654], [3.104, 1.79, 6.479], [3.102, 1.787, 8.366], [4.65, 0.891, 9.067], [4.621, 0.878, 5.858], [1.549, 4.478, 1.316], [1.52, 4.459, 3.258], [3.099, 3.582, 3.92], [3.099, 3.584, 0.631], [1.544, 4.475, 6.464], [1.545, 4.477, 8.354], [3.094, 3.58, 9.054], [3.07, 3.562, 5.87]]}}, "second_layer": {"material": "Al0.125Ga0.875N", "cell": "one special quasirandom structure of 32 atoms", "unstrained_a_by_Vegards_law_A": 3.172, "mean_strain_in_plane_percent": -2.21, "strain_along_growth_axis_percent": 1.15, "mean_tensile_stress_in_plane_GPa": -10.7, "mean_bond_lengths_A": {"Al–N": 1.874, "Ga–N": 1.925}, "band_gap_eV": {"HSE06": 3.584, "HSE06 with spin–orbit coupling": 3.584}, "HSE06_valleys_above_conduction_edge_eV": {"Γ": [0.0], "U": [1.81, 1.82, 1.81], "K": [2.38], "M": [3.08, 3.09, 3.08]}, "r2SCAN_splitting_of_top_two_valence_bands_by_strain_and_the_cells_low_symmetry_eV": 0.007, "structure_before_relaxing": {"cell_A": [[6.204, 0.0, 0.0], [-3.102, 5.373, 0.0], [0.0, 0.0, 10.449]], "symbols": ["Al", "N", "Ga", "N", "Ga", "N", "Ga", "N", "Ga", "N", "Al", "N", "Ga", "N", "Ga", "N", "Ga", "N", "Ga", "N", "Ga", "N", "Ga", "N", "Ga", "N", "Ga", "N", "Ga", "N", "Ga", "N"], "positions_A": [[-0.0, 1.791, 1.306], [-0.0, 1.791, 3.265], [1.551, 0.895, 3.918], [1.551, 0.895, 0.653], [-0.0, 1.791, 6.531], [-0.0, 1.791, 8.49], [1.551, 0.895, 9.143], [1.551, 0.895, 5.878], [-1.551, 4.477, 1.306], [-1.551, 4.477, 3.265], [-0.0, 3.582, 3.918], [-0.0, 3.582, 0.653], [-1.551, 4.477, 6.531], [-1.551, 4.477, 8.49], [-0.0, 3.582, 9.143], [-0.0, 3.582, 5.878], [3.102, 1.791, 1.306], [3.102, 1.791, 3.265], [4.653, 0.895, 3.918], [4.653, 0.895, 0.653], [3.102, 1.791, 6.531], [3.102, 1.791, 8.49], [4.653, 0.895, 9.143], [4.653, 0.895, 5.878], [1.551, 4.477, 1.306], [1.551, 4.477, 3.265], [3.102, 3.582, 3.918], [3.102, 3.582, 0.653], [1.551, 4.477, 6.531], [1.551, 4.477, 8.49], [3.102, 3.582, 9.143], [3.102, 3.582, 5.878]]}, "structure_after_relaxing": {"cell_A": [[6.204, 0.0, 0.0], [-3.102, 5.373, 0.0], [0.0, 0.0, 10.429]], "symbols": ["Al", "N", "Ga", "N", "Ga", "N", "Ga", "N", "Ga", "N", "Al", "N", "Ga", "N", "Ga", "N", "Ga", "N", "Ga", "N", "Ga", "N", "Ga", "N", "Ga", "N", "Ga", "N", "Ga", "N", "Ga", "N"], "positions_A": [[-0.0, 1.793, 1.318], [-0.0, 1.831, 3.21], [1.543, 0.899, 3.911], [1.514, 0.913, 0.668], [0.0, 1.799, 6.52], [-0.0, 1.794, 8.457], [1.546, 0.895, 9.147], [1.549, 0.897, 5.851], [-1.548, 4.477, 1.325], [-1.518, 4.459, 3.269], [-0.0, 3.574, 3.9], [0.0, 3.542, 0.662], [-1.541, 4.474, 6.517], [-1.545, 4.478, 8.462], [-0.0, 3.579, 9.149], [0.0, 3.578, 5.79], [3.102, 1.79, 1.312], [3.102, 1.792, 3.247], [4.66, 0.899, 3.911], [4.69, 0.913, 0.668], [3.102, 1.788, 6.53], [3.102, 1.787, 8.473], [4.658, 0.895, 9.147], [4.655, 0.897, 5.851], [1.548, 4.477, 1.325], [1.518, 4.459, 3.269], [3.102, 3.584, 3.923], [3.102, 3.585, 0.644], [1.541, 4.474, 6.517], [1.545, 4.478, 8.462], [3.102, 3.584, 9.133], [3.102, 3.581, 5.861]]}}, "superlattice_before_relaxing": {"cell_A": [[6.204, 0.0, 0.0], [-3.102, 5.373, 0.0], [0.0, 0.0, 31.19]], "symbols": ["Al", "N", "Ga", "N", "Ga", "N", "Ga", "N", "Ga", "N", "Al", "N", "Ga", "N", "Ga", "N", "Ga", "N", "Ga", "N", "Al", "N", "Ga", "N", "Ga", "N", "Ga", "N", "Al", "N", "Ga", "N", "Al", "N", "Ga", "N", "Ga", "N", "Al", "N", "Ga", "N", "Ga", "N", "Ga", "N", "Ga", "N", "Al", "N", "Ga", "N", "Ga", "N", "Ga", "N", "Ga", "N", "Al", "N", "Ga", "N", "Ga", "N", "Ga", "N", "Ga", "N", "Ga", "N", "Ga", "N", "Ga", "N", "Ga", "N", "Ga", "N", "Ga", "N", "Al", "N", "Ga", "N", "Ga", "N", "Al", "N", "Ga", "N", "Ga", "N", "Ga", "N", "Ga", "N"], "positions_A": [[-0.002, 1.793, 1.306], [-0.004, 1.829, 3.203], [1.545, 0.9, 3.894], [1.516, 0.914, 0.665], [0.0, 1.798, 6.476], [0.0, 1.793, 8.41], [1.554, 0.9, 9.08], [1.584, 0.917, 5.835], [-1.55, 4.475, 1.313], [-1.522, 4.456, 3.264], [0.001, 3.575, 3.888], [0.002, 3.544, 0.659], [-1.541, 4.475, 6.475], [-1.545, 4.478, 8.415], [0.008, 3.583, 9.082], [0.035, 3.599, 5.776], [3.104, 1.791, 1.302], [3.104, 1.794, 3.235], [4.657, 0.898, 3.906], [4.688, 0.912, 0.654], [3.104, 1.79, 6.479], [3.102, 1.787, 8.366], [4.65, 0.891, 9.067], [4.621, 0.878, 5.858], [1.549, 4.478, 1.316], [1.52, 4.459, 3.258], [3.099, 3.582, 3.92], [3.099, 3.584, 0.631], [1.544, 4.475, 6.464], [1.545, 4.477, 8.354], [3.094, 3.58, 9.054], [3.07, 3.562, 5.87], [-0.002, 1.793, 11.671], [-0.004, 1.829, 13.568], [1.545, 0.9, 14.258], [1.516, 0.914, 11.03], [-1.55, 4.475, 11.678], [-1.522, 4.456, 13.628], [0.001, 3.575, 14.252], [0.002, 3.544, 11.024], [3.104, 1.791, 11.667], [3.104, 1.794, 13.6], [4.657, 0.898, 14.271], [4.688, 0.912, 11.019], [1.549, 4.478, 11.68], [1.52, 4.459, 13.623], [3.099, 3.582, 14.285], [3.099, 3.584, 10.995], [-0.0, 1.793, 16.865], [0.0, 1.831, 18.757], [1.543, 0.899, 19.458], [1.514, 0.913, 16.215], [0.0, 1.799, 22.067], [-0.0, 1.794, 24.004], [1.546, 0.895, 24.694], [1.549, 0.897, 21.398], [-1.548, 4.477, 16.872], [-1.518, 4.459, 18.816], [-0.0, 3.574, 19.447], [0.0, 3.542, 16.209], [-1.541, 4.474, 22.065], [-1.545, 4.478, 24.009], [-0.0, 3.579, 24.696], [0.0, 3.578, 21.337], [3.102, 1.79, 16.86], [3.102, 1.792, 18.794], [4.66, 0.899, 19.458], [4.69, 0.913, 16.215], [3.102, 1.788, 22.077], [3.102, 1.787, 24.02], [4.658, 0.895, 24.694], [4.655, 0.897, 21.398], [1.548, 4.477, 16.872], [1.518, 4.459, 18.816], [3.102, 3.584, 19.47], [3.102, 3.585, 16.191], [1.541, 4.474, 22.065], [1.545, 4.478, 24.009], [3.102, 3.584, 24.681], [3.102, 3.581, 21.408], [-0.0, 1.793, 27.293], [0.0, 1.831, 29.186], [1.543, 0.899, 29.886], [1.514, 0.913, 26.643], [-1.548, 4.477, 27.3], [-1.518, 4.459, 29.245], [-0.0, 3.574, 29.876], [0.0, 3.542, 26.638], [3.102, 1.79, 27.288], [3.102, 1.792, 29.223], [4.66, 0.899, 29.886], [4.69, 0.913, 26.643], [1.548, 4.477, 27.3], [1.518, 4.459, 29.245], [3.102, 3.584, 29.898], [3.102, 3.585, 26.619]]}, "superlattice_after_relaxing": {"cell_A": [[6.204, 0.0, 0.0], [-3.102, 5.373, 0.0], [0.0, 0.0, 31.19]], "symbols": ["Al", "N", "Ga", "N", "Ga", "N", "Ga", "N", "Ga", "N", "Al", "N", "Ga", "N", "Ga", "N", "Ga", "N", "Ga", "N", "Al", "N", "Ga", "N", "Ga", "N", "Ga", "N", "Al", "N", "Ga", "N", "Al", "N", "Ga", "N", "Ga", "N", "Al", "N", "Ga", "N", "Ga", "N", "Ga", "N", "Ga", "N", "Al", "N", "Ga", "N", "Ga", "N", "Ga", "N", "Ga", "N", "Al", "N", "Ga", "N", "Ga", "N", "Ga", "N", "Ga", "N", "Ga", "N", "Ga", "N", "Ga", "N", "Ga", "N", "Ga", "N", "Ga", "N", "Al", "N", "Ga", "N", "Ga", "N", "Al", "N", "Ga", "N", "Ga", "N", "Ga", "N", "Ga", "N"], "positions_A": [[-0.001, 1.8, 1.3], [-0.002, 1.833, 3.197], [1.545, 0.9, 3.889], [1.512, 0.913, 0.66], [0.001, 1.798, 6.475], [0.0, 1.793, 8.409], [1.555, 0.9, 9.079], [1.584, 0.917, 5.831], [-1.54, 4.47, 1.303], [-1.517, 4.455, 3.254], [0.003, 3.576, 3.886], [-0.0, 3.536, 0.592], [-1.541, 4.475, 6.472], [-1.546, 4.478, 8.413], [0.008, 3.584, 9.081], [0.036, 3.599, 5.774], [3.103, 1.788, 1.299], [3.104, 1.792, 3.231], [4.658, 0.897, 3.898], [4.692, 0.914, 0.657], [3.105, 1.791, 6.472], [3.102, 1.788, 8.361], [4.649, 0.891, 9.067], [4.622, 0.878, 5.851], [1.54, 4.472, 1.298], [1.516, 4.458, 3.245], [3.099, 3.583, 3.907], [3.103, 3.584, 0.642], [1.546, 4.476, 6.46], [1.546, 4.478, 8.351], [3.094, 3.58, 9.056], [3.07, 3.563, 5.86], [-0.001, 1.793, 11.667], [-0.002, 1.83, 13.56], [1.537, 0.9, 14.274], [1.518, 0.915, 11.029], [-1.548, 4.477, 11.681], [-1.517, 4.46, 13.63], [-0.001, 3.57, 14.259], [0.002, 3.545, 11.024], [3.103, 1.789, 11.677], [3.102, 1.789, 13.615], [4.665, 0.9, 14.277], [4.686, 0.912, 11.021], [1.548, 4.478, 11.688], [1.515, 4.46, 13.634], [3.102, 3.585, 14.278], [3.099, 3.583, 11.001], [-0.001, 1.801, 16.861], [-0.001, 1.836, 18.756], [1.541, 0.899, 19.455], [1.512, 0.913, 16.223], [-0.001, 1.799, 22.068], [-0.0, 1.794, 24.008], [1.546, 0.896, 24.697], [1.548, 0.897, 21.398], [-1.539, 4.471, 16.865], [-1.515, 4.458, 18.814], [-0.001, 3.575, 19.451], [-0.001, 3.536, 16.153], [-1.542, 4.474, 22.066], [-1.547, 4.478, 24.013], [-0.0, 3.58, 24.699], [-0.001, 3.579, 21.341], [3.101, 1.787, 16.866], [3.101, 1.791, 18.799], [4.661, 0.899, 19.454], [4.691, 0.913, 16.225], [3.102, 1.789, 22.077], [3.102, 1.788, 24.024], [4.657, 0.896, 24.697], [4.655, 0.897, 21.398], [1.537, 4.47, 16.865], [1.514, 4.457, 18.814], [3.101, 3.585, 19.466], [3.101, 3.584, 16.211], [1.541, 4.475, 22.066], [1.546, 4.478, 24.013], [3.102, 3.585, 24.687], [3.101, 3.582, 21.408], [-0.0, 1.794, 27.296], [0.0, 1.832, 29.188], [1.538, 0.901, 29.901], [1.514, 0.914, 26.649], [-1.546, 4.478, 27.308], [-1.515, 4.461, 29.256], [-0.0, 3.571, 29.888], [-0.0, 3.543, 26.644], [3.102, 1.788, 27.298], [3.102, 1.789, 29.237], [4.666, 0.901, 29.899], [4.689, 0.914, 26.65], [1.546, 4.478, 27.308], [1.515, 4.46, 29.256], [3.102, 3.586, 29.898], [3.102, 3.585, 26.631]]}, "run_times": ["r²SCAN+rVV10 relaxation of a strained layer in VASP, 2 runs (32 atoms): 1,080 to 1,243 s each on 16 vCPUs (AMD EPYC).", "r²SCAN and HSE06 levels of a strained layer in VASP, 2 runs (32 atoms): 3,158 to 4,783 s each on 16 vCPUs (AMD EPYC).", "r²SCAN levels of a strained layer, without and with spin–orbit coupling, in VASP, 2 runs (32 atoms): 847 to 1,049 s each on 16 vCPUs (AMD EPYC).", "r²SCAN relaxation of the superlattice in VASP, 2 runs (96 atoms): 1,211 to 1,543 s each on 60 vCPUs (AMD EPYC, Intel Xeon)."]}